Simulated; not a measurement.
{"formula": "Y3Cu4Ge4", "space_group": "Immm", "property": "orbital make-up of the electronic states", "method": {"name": "r²SCAN, with Löwdin's projections of the states", "program": "our DFT code", "known_error": "In our tests on 61 crystals, our DFT code and VASP agreed within 0.05 eV on a centre and 1 point on a share nine times in ten, but another choice of orbitals often changes a share by 10 to 60% of itself, and typically moves a centre by 0.1 eV, or by 0.3 for an early metal's d and 0.7 for a metal's p."}, "notes": ["Our DFT code projects the states on free atoms' orbitals, made orthogonal by Löwdin's method, and our own script averages over energy, so counts and shares are approximate.", "A shell's centre is the mean energy of the middle 80% of its filled states, over all its element's atoms, and its marks are the means around their 10% and 90% points. Its count includes its share of the bonds, so a formally empty shell has one too.", "Energies are from the Fermi level, and states are counted down to −12 eV, or −17 for Y 4d, Ge 4s and Ge 4p. A shell may have gaps between its marks, so its centre is a mean and needn't be a level. Weight in a distant band can pull a mark far out, and the centre too.", "Densities of states are of both spins, and are converged to about 5%, except beside narrow peaks and in dips. Those at the Fermi level are averaged over about 0.1 eV, so beside a steep edge they take in its tail.", "The rest of the states lies in shells that aren't named, such as most elements' outer s, or in no orbital, as between the atoms. Most metals' empty p shells aren't projected on, so their neighbours' counts and shares take in part of that weight.", "The d shell of Y is wide enough to take in part of the neighbours' states, so its weight in the filled states and at the Fermi level can be too high.", "The remaining notes are on the crystal's structure and ground state.", "A crystal with this formula and space group has been made, but this one began from another, predicted structure, and needn't have the same arrangement of atoms."], "structure": {"cell": {"a": 4.017, "b": 4.087, "c": 24.267}, "sites": [["Y", "2a", 0, 0, 0], ["Y", "4j", 0.5, 0, 0.3503], ["Cu", "4i", 0, 0, 0.2508], ["Cu", "4j", 0.5, 0, 0.096], ["Ge", "4i", 0, 0, 0.4489], ["Ge", "4j", 0.5, 0, 0.1926]], "relaxed_in": "r²SCAN", "starting_structure": "a calculated one from the Alexandria database"}, "values": {"filled_shells": {"Y 4d": {"electrons_per_atom": 2.1, "centre_eV": -2.45, "lower_mark_eV": -7.6, "upper_mark_eV": -0.3}, "Cu 3d": {"electrons_per_atom": 9.7, "centre_eV": -3.45, "lower_mark_eV": -4.3, "upper_mark_eV": -2.4}, "Ge 4s": {"electrons_per_atom": 1.4, "centre_eV": -9.05, "lower_mark_eV": -10.5, "upper_mark_eV": -4.2}, "Ge 4p": {"electrons_per_atom": 3.3, "centre_eV": -2.96, "lower_mark_eV": -5.6, "upper_mark_eV": -0.7}}, "states_at_the_fermi_level_per_eV_per_atom": 0.39, "mean_states_per_eV_per_atom_in_ranges_from_the_fermi_level": {"−1.5 to 0 eV": 0.52, "−0.3 to 0 eV": 0.41, "0 to 0.3 eV": 0.31, "0 to 1.5 eV": 0.29}, "shares_at_the_fermi_level_percent": {"Y 4d": 49, "Ge 4p": 28, "Cu 3d": 10, "Ge 4s": 1, "the rest": 11}, "states_at_the_fermi_level_per_eV_per_atom_of_its_element": {"Y 4d": 0.71, "Cu 3d": 0.11, "Ge 4s": 0.014, "Ge 4p": 0.3}}, "ground_state": {"method": "r²SCAN", "program": "our DFT code", "energy_above_hull_meV_per_atom": 26, "magnetic_order": "none"}, "notes_on_the_results": {"notes": ["Within 1.5 eV of the Fermi level the density of states, per eV and atom and averaged over about 0.1 eV, is highest (0.64) at −1.05 eV. Within 1.5 eV of the Fermi level it is lowest (0.19) at the upper end of that range.", "The remaining notes are on the crystal's structure and ground state.", "The crystal lies 26 meV per atom above another structure of this formula, one from the Materials Project in space group Immm too but with its atoms arranged differently."]}, "run_times": {"this_property": ["Our DFT code, r²SCAN single point with density of states (11 atoms, 9×9×9 k-mesh, 17×17×17 k-mesh for the density of states): 91 s on 16 vCPUs (Intel Xeon)."]}}